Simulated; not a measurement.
{"formula": "Hf2Ga", "space_group": "I4/mcm", "property": "relaxed structure and formation energy", "method": {"name": "r²SCAN", "program": "dft", "known_error": "On alloys and other crystals with few anions or none in our tests, it missed measured formation enthalpies by 0.05 eV per atom and volumes by 1.5% on average."}, "notes": ["A learned potential took the relaxation's first steps, and DFT finished it. No distortion of lower symmetry was looked for, except any that an order of spins or orbitals brings, so the crystal may be unstable against one.", "The values with spin–orbit coupling rest on a further run, with no atom moved. All the others leave it out.", "The hull is built from a list of measured and predicted phases of these elements, in the same method. Most of those were relaxed by a learned potential and then loosely by DFT, which in a few left the potential's cell as it was.", "In our tests the cohesive energies of 22 transition metals missed by 0.4 eV per atom on average, and a compound carries its elements' errors in proportion.", "The states at the Fermi level are averaged over about 0.1 eV.", "The formation energy is relative to hcp Hf and α-Ga."], "structure": {"cell": {"a": 6.681, "c": 5.263}, "sites": [["Hf", "8h", 0.1541, 0.6541, 0], ["Ga", "4a", 0, 0, 0.25]], "relaxed_in": "r²SCAN", "before_relaxation": {"source": "a measured one from the Crystallography Open Database", "space_group": "I4/mcm", "cell": {"a": 6.69, "c": 5.294}, "sites": [["Hf", "8h", 0.16, 0.66, 0], ["Ga", "4a", 0, 0, 0.25]]}}, "values": {"formation_energy_eV_per_atom": -0.466, "energy_above_hull_meV_per_atom": 0, "cohesive_energy_eV_per_atom": 5.65, "band_gap_eV": 0.0, "states_at_fermi_level_per_eV_per_atom": 0.83, "unenhanced_sommerfeld_coefficient_mJ_per_K2_per_mol_of_atoms": 1.95, "density_g_per_cm3": 12.06, "volume_Å3_per_atom": 19.58, "magnetic_order": "none", "formation_energy_with_spin_orbit_eV_per_atom": -0.466, "band_gap_with_spin_orbit_eV": 0.0, "states_at_fermi_level_with_spin_orbit_per_eV_per_atom": 0.85, "dimensions_of_bonding": 3, "is_polar": false, "nearest_neighbours_Å": {"Ga–Ga": 2.63, "Hf–Ga": 2.85}, "neighbours": {"Hf": "4 Ga at 2.85 Å and 11 Hf at 2.91 to 3.58 Å", "Ga": "2 Ga at 2.63 Å and 8 Hf at 2.85 Å"}, "lowest_mixture_of_other_formulas": [{"formula": "Hf5Ga3", "space_group": "P6_3/mcm", "share_of_atoms": 0.889, "formation_energy_eV_per_atom": -0.513, "structure_is_from": "the Materials Project"}, {"formula": "Hf", "share_of_atoms": 0.111}], "energy_above_that_mixture_meV_per_atom": -9}, "measured": ["Measured at an unlisted temperature: a = 6.690 Å and c = 5.294 Å (Havinga et al., Journal of the Less-Common Metals 27, 169, 1972; COD 1524524). The relaxed volume is 0.8% smaller. In the measured cell, the relaxed fractional coordinates put every atom within 0.06 Å of its measured place.", "Measured: band gap 0 eV (C16 (Al2Cu type), a metal, no gap).", "Measured: volume 19.74 Å³/atom (diffraction)."], "notes_on_the_results": {"notes": ["Learned potentials relaxed some other structures of this formula and put them higher, and DFT didn't calculate them. The nearest are in space groups P6_3/mmc and I4/mmm, and are estimated to lie about 95 and 120 meV per atom higher.", "The relaxed crystal is itself among the listed phases, one from the Materials Project, and the Materials Project or the COD lists a sample in its space group.", "No lower state came from starting with parallel or opposed spins."]}, "run_times": {"relaxation_and_ground_state": ["r²SCAN single point, 16 runs: from 4 s (6 atoms, 256 k-points, light settings) to 4.6 min (12 atoms, 128 k-points, spin-polarised, light settings) on 4 vCPUs, summing to 26 min.", "r²SCAN relaxation, 2 runs (6 atoms): 38 s (7×7×7 k-mesh, 5 steps) and 79 s (768 k-points, 7 steps) on 4 vCPUs (Intel Xeon 6975P-C).", "r²SCAN single point with band energies (6 atoms, 360 k-points, bands at 216 k-points): 38 s on 4 vCPUs (Intel Xeon 6975P-C).", "r²SCAN single point with density of states (6 atoms, 6×6×6 k-mesh, 12×12×12 k-mesh for the density of states): 11 s on 4 vCPUs (AMD EPYC).", "r²SCAN+SOC single point with density of states (6 atoms, 6×6×6 k-mesh, 12×12×12 k-mesh for the density of states): 79 s on 16 vCPUs (Intel Xeon).", "Together these used 2.3 vCPU-hours."]}}